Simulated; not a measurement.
{"formula": "KAgPu2Cl8", "space_group": "P2/m", "property": "relaxed structure and formation energy", "method": {"name": "r²SCAN+U (U = 1 eV on Pu)", "program": "dft", "known_error": "On 18 oxides and halides of Np and Pu in our tests, each left out of the fit of its elements' energies, it missed measured formation enthalpies by 0.04 eV per atom on average, but, partly against estimated enthalpies, it put some halides 0.05 to 0.27 too low."}, "notes": ["The values with spin–orbit coupling rest on a further run, with no atom moved and the spins started along c. All the others leave it out.", "The hull is built from a list of measured and predicted phases of these elements, in the same method. Most of those were relaxed by a learned potential and then loosely by DFT, which in a few left the potential's cell as it was.", "The energies of the metals with a U, and of O₂, F₂ and Cl₂, each have a shift that is fitted to measured formation enthalpies.", "The density takes Pu's mass number as 244.", "A label such as Cl1 counts that element's sites, in the structure's order.", "The formation energy is relative to bcc K, fcc Ag, Pu's fitted energy and Cl₂'s fitted energy.", "Our list of phases has no other structure of this formula, so none was compared.", "The moments on plutonium are the spins alone, without the orbital moment, which opposes the spin and is usually as large or larger. The real moments on plutonium, and their order, may be quite different, or they may vanish. With five 5f electrons plutonium's real moment is about 1 μB at most, and with six it is zero, so a larger spin here doesn't mean a larger real moment.", "Plutonium has no stable isotope, so this crystal is radioactive.", "The formation energy isn't corrected for spin–orbit coupling.", "In our tests on NpO₂ and PuO₂, the gap in r²SCAN+U was 0.9 to 1.4 eV too narrow (against the measured gaps in McCleskey et al., J. Appl. Phys. 113, 013515, 2013).", "With spin–orbit coupling a gap in r²SCAN+U is usually too narrow, so it needn't be nearer the real one than the gap without.", "r²SCAN+U can choose the wrong magnetic order, or give one to a crystal that really has none."], "caution": "Some of these results are doubtful; see the notes after them.", "structure": {"cell": {"a": 6.496, "b": 8.619, "c": 6.612, "beta": 93.61}, "sites": [["K", "1a", 0, 0, 0], ["Ag", "1b", 0, 0.5, 0], ["Pu", "2l", 0.5, 0.257, 0.5], ["Cl", "2m", 0.2835, 0, 0.6354], ["Cl", "2n", 0.2768, 0.5, 0.6518], ["Cl", "4o", 0.2458, 0.2752, 0.1659]], "relaxed_in": "r²SCAN+U (U = 1 eV on Pu)", "before_relaxation": {"source": "a calculated one from the Alexandria database", "space_group": "P2/m", "cell": {"a": 6.64, "b": 8.502, "c": 6.803, "beta": 95}, "sites": [["K", "1a", 0, 0, 0], ["Ag", "1b", 0, 0.5, 0], ["Pu", "2l", 0.5, 0.2564, 0.5], ["Cl", "2m", 0.2922, 0, 0.6383], ["Cl", "2n", 0.287, 0.5, 0.6475], ["Cl", "4o", 0.2433, 0.2759, 0.1748]]}}, "values": {"formation_energy_eV_per_atom": -2.077, "energy_above_hull_meV_per_atom": 59, "band_gap_eV": 2.01, "gap_is_direct": true, "least_direct_gap_eV": 2.01, "density_g_per_cm3": 4.13, "volume_Å3_per_atom": 30.79, "magnetic_order": "antiferromagnetic", "kind_of_order_is_decided_in_this_method": true, "net_moment_μB_per_formula_unit": 0.0, "band_gap_with_spin_orbit_eV": 1.83, "dimensions_of_bonding": 3, "is_polar": false, "nearest_neighbours_Å": {"Pu–Cl": 2.68, "Ag–Cl": 2.7, "K–Cl": 3.03}, "neighbours": {"K": "6 Cl (4 at 3.03 and 2 at 3.12 Å) [KCl₆ octahedron, angles 77 to 103°]", "Ag": "6 Cl (4 at 2.70 and 2 at 3.01 Å) [AgCl₆ octahedron, uneven bonds, angles 87 to 93°]", "Pu": "6 Cl (2 at 2.68, 2 at 2.77 and 2 at 2.80 Å) [PuCl₆ octahedron, angles 75 to 101°]", "Cl1": "2 Pu at 2.80 Å (105° apart) and 1 K at 3.12 Å", "Cl2": "2 Pu at 2.77 Å and 1 Ag at 3.01 Å", "Cl3": "1 Pu at 2.68 Å, 1 Ag at 2.70 Å and 1 K at 3.03 Å"}, "lowest_mixture_of_other_formulas": [{"formula": "PuCl3", "space_group": "P6_3/m", "share_of_atoms": 0.5, "formation_energy_eV_per_atom": -2.461, "structure_is_from": "the Materials Project"}, {"formula": "K2PuCl5", "space_group": "Pnma", "share_of_atoms": 0.333, "formation_energy_eV_per_atom": -2.403, "structure_is_from": "the Materials Project"}, {"formula": "AgCl", "space_group": "Fm-3m", "share_of_atoms": 0.167, "formation_energy_eV_per_atom": -0.63, "structure_is_from": "the Materials Project"}], "energy_above_that_mixture_meV_per_atom": 59}, "notes_on_the_results": {"notes": ["DFT reaches this structure both by itself and after a learned potential has taken the relaxation's first steps. No distortion of lower symmetry was looked for, except any that an order of spins or orbitals brings, so the crystal may be unstable against one.", "Through its 6 Cl, Ag shares corners with 8 Pu. Through its 6 Cl, Pu shares edges with 2 Pu, and corners with 4 Ag. That count leaves out K.", "Occupations of the f shells' natural orbitals, out of 1 for each spin, with U = 1 eV on Pu: Pu, majority 1.00, 0.99 × 4, 0.09, 0.06 and minority 0.05, 0.04, 0.03, 0.02, 0.01 × 2, 0.00. These 5f orbitals are found without spin–orbit coupling, which would mix them, so the real states are combinations of them.", "The electrons with a U may settle in several states, and this is the lowest that a search found in this cell.", "The band gap is direct, at a point near k = (0.2, 0, −0.13). The valence bands are as high at Γ, to within 0.01 eV. The conduction bands are as low at the zone-boundary point k = (0.5, 0, 0), to within 0.01 eV. Here k is in the reciprocal axes of the conventional cell."]}, "run_times": {"relaxation_and_ground_state": ["The learned potential PET-OMat, first guess at the structure, which DFT may not use (12 atoms): 12 s on 4 vCPUs (AMD EPYC).", "r²SCAN+U single point, 25 runs (spin-polarised): from 42 s (12 atoms, 16 k-points, light settings) to 3.0 min (24 atoms, 12 k-points, light settings) on 4 vCPUs (Intel Xeon), summing to 46 min.", "r²SCAN+U single point, 2 runs (12 atoms, 108 k-points, spin-polarised): 78 s to 1.9 min each on 16 vCPUs (Intel Xeon).", "r²SCAN+U search for the lowest filling of the orbitals, 3 runs (12 atoms, 8 k-points, spin-polarised, light settings): 45 s to 2.0 min each on 4 vCPUs (Intel Xeon), summing to 3.7 min.", "r²SCAN+U relaxation, 2 runs (12 atoms, spin-polarised): 48 s (16 k-points, 6 steps) and 4.8 min (36 k-points, 15 steps) on 16 vCPUs (Intel Xeon).", "r²SCAN+U single point with band energies, 2 runs (12 atoms, 108 k-points, spin-polarised): 87 s (bands at 31 k-points) and 2.5 min (bands at 89 k-points) on 16 vCPUs (Intel Xeon).", "r²SCAN+U single point with band energies (12 atoms, 16 k-points, bands at 14 k-points, spin-polarised): 79 s on 4 vCPUs (Intel Xeon).", "r²SCAN+U+SOC single point with band energies, 2 runs (12 atoms, 16 k-points): 3.2 min (bands at 14 k-points) and 17 min (with a search for the band edges over many further k-points) on 16 vCPUs (Intel Xeon).", "Together these used 12 vCPU-hours."]}}